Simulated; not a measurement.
{"formula": "DyCo6Ge6", "space_group": "P6/mmm", "property": "phonon-limited electrical resistivity", "method": {"name": "An attempt at harmonic phonons and their coupling to the electrons by linear response in r²SCAN, without spin–orbit coupling", "program": "our DFT code", "known_error": "In our tests, several metals that have been made had an imaginary phonon in PBEsol, and of the 48 that didn't, three had one in r²SCAN."}, "notes": ["The run wasn't on the structure given, but on the one to which it relaxes again in r²SCAN without moments.", "The remaining notes are on the crystal's structure and ground state.", "Dy is calculated as trivalent, with its 4f electrons held in the core, so their moment and levels are left out. Its PAW file is pslibrary's, regenerated with an added f projector that was set by agreement with VASP.", "r²SCAN puts the magnetic metals Cr, Fe and Co too low in energy beside many of their compounds, so one that has been made can seem unstable, most of all where that element is among its competing phases.", "r²SCAN can give a metal moments that are too large, or that the real one lacks, and can choose the wrong order."], "caution": "The crystal's structure or ground state is in some doubt; see the notes after the results.", "structure": {"cell": {"a": 5.067, "c": 7.781}, "sites": [["Dy", "1a", 0, 0, 0], ["Co", "6i", 0.5, 0, 0.2511], ["Ge", "2c", "1/3", "2/3", 0], ["Ge", "2d", "1/3", "2/3", 0.5], ["Ge", "2e", 0, 0, 0.3454]], "relaxed_in": "r²SCAN", "starting_structure": "a calculated one from the Materials Project"}, "values": {"resistivity_300K_microohm_cm": null}, "ground_state": {"method": "r²SCAN", "program": "our DFT code", "energy_above_hull_meV_per_atom": 78, "magnetic_order_without_4f_moments": "antiferromagnetic"}, "notes_on_the_results": {"notes": ["No value is given. The ground state has moments, which a run in PBEsol didn't keep, and this calculation is of the crystal without them.", "In r²SCAN it has an imaginary harmonic phonon, of 13.5i meV at Γ. The crystal may distort, or be held by its atoms' own motion, or the functional may be wrong. In that phonon, Co has 100% of the atoms' mean square displacement. That displacement is 100% in the plane of a and b. Of the mean square motion between Co and its nearest neighbours (Ge and Co), 10% is along the bonds and the rest across them.", "The remaining notes are on the crystal's structure and ground state.", "Another structure of this formula, one built by analogy with a form of DyFe₆Ge₆, in space group Cmc2_1, lies 5 meV per atom below the crystal."]}, "run_times": {"this_property": ["Our DFT code, r²SCAN single point, 2 runs (13 atoms): 11 s (75 k-points) and 38 s (700 k-points) on 4 vCPUs (Intel Xeon).", "Our DFT code, r²SCAN relaxation (13 atoms, 320 k-points, 6 steps): 7 s on 16 vCPUs (AMD EPYC).", "Our DFT code, r²SCAN DFPT electron–phonon coupling with its ground state, Boltzmann resistivity and Eliashberg equations, stopped early after an imaginary phonon (13 atoms, 144 k-points, 18-point q-mesh): 4.4 min on 60 vCPUs (Intel Xeon).", "Together these used 4.5 vCPU-hours."]}}